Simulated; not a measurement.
{"material": "amorphous Al₀.₆Mg₀.₄O₁.₁₁N₀.₁₂ on GaN", "family": "amorphous insulators on GaN and silicon carbide", "design": {"channel": "GaN", "host": "Al", "guest": "Mg", "share": 0.4, "nitrogen": 0.1}, "what": "one periodic stack of amorphous Al₀.₆Mg₀.₄O₁.₁₁N₀.₁₂ and GaN(0001), with two interfaces", "formula": "Al36Ga120Mg24H18N128O75", "method": "Quenched from the melt with the learned potential PET-MAD, and partly relaxed in r²SCAN with the channel's inner planes held. The barriers use this stack's line-up, HSE06 edges for the channel, and dielectric-dependent PBE0 edges for the vibrating glass. The channel is two mirrored halves, whose backs are capped with hydrogen and face each other across a gap.", "check_against_measurements": {"summary": "Barriers for holes were compared with 18 photoemission values from three groups, mostly of simple oxides on GaN. A change of insulator within one group's values was 0.63 eV off, against 1.03 eV for predicting no change, but among the metal oxides alone it was hardly better than predicting no change. Barriers for electrons failed the same check (1.6 eV off, no better than no change), and oxynitrides, the interface's own dipole and the other properties are unchecked.", "properties": {"barrier for holes": {"bar": "missed, with an error in a change of 0.63 eV, where 0.5 was allowed and predicting no change gives 1.03", "least_change_taken_as_resolved": "0.65 eV"}}, "failed": {"barrier for electrons": "an error in a change of 1.63 eV, against a bar of 0.50 and 1.60 for predicting no change"}}, "known_limit": "Against 12 measured cases on GaN and SiC, ten of this method's conduction edges were within about 0.8 eV, as often high as low. MgO's was about 3 eV too low, and that of an oxide of Al and Ti 1.5 eV too high. So a change in the barrier for electrons between insulators was no better than predicting none.", "caveats": ["By our own rule, a cell is partly crystallised if its cations' strongest Bragg peak is over half a perfect crystal's. Glassy ones have 0.15 to 0.4 of it, and some lie between.", "The hybrid's gaps of these glasses can miss those of real films by about 2 eV either way. Silica's is 9.9 eV against a measured 8.9 (Afanas'ev and Stesmans, 2000), and MgO's barriers on GaN are 2.3 eV for holes and 0.1 for electrons, against a measured 1.2 and 2.8 (Supardan and colleagues, 2019)."], "against_photoemission": "This very pair wasn't compared. In the check's Al₂O₃ on GaN, the insulator's conduction edge over the channel's valence edge is 0.13 eV above the median of 3 series of measurements (whose values span 0.8 eV), and the barrier for holes is within 0.1 eV of the median of 2 series of measurements (whose values span 0.8 eV). In the check's Al₀.₆₄Ti₀.₃₆O₁.₆₈ on GaN, the insulator's conduction edge over the channel's valence edge is 1.55 eV above one group's measured value, and the barrier for holes is 0.66 eV above one group's measured value. Nitrogen moves the valence edge, and this design may miss by another amount.", "quench_ps": 13.8, "partly_crystallised": false, "strongest_bragg_peak_of_the_cations": 0.159, "barriers_ev": {"electrons": 1.789, "holes": 0.963}, "r2scan_gap_at_one_k_point_ev": 1.288, "largest_force_left_ev_angstrom": 0.085, "structure_from_learned_potential": {"lattice_angstrom": [[9.567, 5.524, 0.0], [-9.567, 5.524, 0.0], [0.0, 0.0, 47.247]], "sites_fractional": [["Ga", 0.9989, 0.4991, 0.5913], ["Ga", 0.1697, 0.8328, 0.5933], ["Ga", 0.0026, 0.0011, 0.5935], ["Ga", 0.1639, 0.3347, 0.5929], ["Ga", 0.3328, 0.6679, 0.592], ["Ga", 0.3286, 0.1666, 0.5967], ["Ga", 0.4983, 0.4991, 0.5945], ["Ga", 0.6635, 0.833, 0.5929], ["Ga", 0.5012, 0.004, 0.5909], ["Ga", 0.6655, 0.338, 0.598], ["Ga", 0.8378, 0.6684, 0.5947], ["Ga", 0.8333, 0.1679, 0.5923], ["N", 0.1651, 0.6652, 0.5792], ["N", 0.3314, 0.0042, 0.5802], ["N", 0.1663, 0.1688, 0.5804], ["N", 0.3329, 0.5, 0.5802], ["N", 0.4999, 0.8353, 0.5785], ["N", 0.4975, 0.3311, 0.5822], ["N", 0.6679, 0.6652, 0.5813], ["N", 0.8341, 0.0004, 0.5805], ["N", 0.6691, 0.174, 0.5808], ["N", 0.8303, 0.499, 0.5803], ["N", 0.0028, 0.8347, 0.5806], ["N", 0.9987, 0.3325, 0.579], ["Ga", 0.1666, 0.6667, 0.5382], ["Ga", 0.3325, 0.0012, 0.5389], ["Ga", 0.1673, 0.1669, 0.5391], ["Ga", 0.3337, 0.4999, 0.5388], ["Ga", 0.5003, 0.8336, 0.538], ["Ga", 0.4998, 0.3324, 0.5401], ["Ga", 0.667, 0.666, 0.5394], ["Ga", 0.8336, 0.9999, 0.5389], ["Ga", 0.6674, 0.1689, 0.5391], ["Ga", 0.8317, 0.4993, 0.5391], ["Ga", 0.0001, 0.8331, 0.539], ["Ga", 0.0001, 0.3331, 0.5381], ["N", 0.0, 0.5, 0.5253], ["N", 0.1667, 0.8333, 0.5253], ["N", 0.0, 0.0, 0.5253], ["N", 0.1667, 0.3333, 0.5253], ["N", 0.3333, 0.6667, 0.5253], ["N", 0.3333, 0.1667, 0.5253], ["N", 0.5, 0.5, 0.5253], ["N", 0.6667, 0.8333, 0.5253], ["N", 0.5, 0.0, 0.5253], ["N", 0.6667, 0.3333, 0.5253], ["N", 0.8333, 0.6667, 0.5253], ["N", 0.8333, 0.1667, 0.5253], ["Ga", 0.0, 0.5, 0.4839], ["Ga", 0.1667, 0.8333, 0.4839], ["Ga", 0.0, 0.0, 0.4839], ["Ga", 0.1667, 0.3333, 0.4839], ["Ga", 0.3333, 0.6667, 0.4839], ["Ga", 0.3333, 0.1667, 0.4839], ["Ga", 0.5, 0.5, 0.4839], ["Ga", 0.6667, 0.8333, 0.4839], ["Ga", 0.5, 0.0, 0.4839], ["Ga", 0.6667, 0.3333, 0.4839], ["Ga", 0.8333, 0.6667, 0.4839], ["Ga", 0.8333, 0.1667, 0.4839], ["N", 0.1667, 0.6667, 0.4704], ["N", 0.3333, 1.0, 0.4704], ["N", 0.1667, 0.1667, 0.4704], ["N", 0.3333, 0.5, 0.4704], ["N", 0.5, 0.8333, 0.4704], ["N", 0.5, 0.3333, 0.4704], ["N", 0.6667, 0.6667, 0.4704], ["N", 0.8333, 1.0, 0.4704], ["N", 0.6667, 0.1667, 0.4704], ["N", 0.8333, 0.5, 0.4704], ["N", 0.0, 0.8333, 0.4704], ["N", 1.0, 0.3333, 0.4704], ["Ga", 0.1667, 0.6667, 0.4289], ["Ga", 0.3333, 1.0, 0.4289], ["Ga", 0.1667, 0.1667, 0.4289], ["Ga", 0.3333, 0.5, 0.4289], ["Ga", 0.5, 0.8333, 0.4289], ["Ga", 0.5, 0.3333, 0.4289], ["Ga", 0.6667, 0.6667, 0.4289], ["Ga", 0.8333, 1.0, 0.4289], ["Ga", 0.6667, 0.1667, 0.4289], ["Ga", 0.8333, 0.5, 0.4289], ["Ga", 0.0, 0.8333, 0.4289], ["Ga", 1.0, 0.3333, 0.4289], ["N", 0.0, 0.5, 0.4154], ["N", 0.1667, 0.8333, 0.4154], ["N", 0.0, 0.0, 0.4154], ["N", 0.1667, 0.3333, 0.4154], ["N", 0.3333, 0.6667, 0.4154], ["N", 0.3333, 0.1667, 0.4154], ["N", 0.5, 0.5, 0.4154], ["N", 0.6667, 0.8333, 0.4154], ["N", 0.5, 0.0, 0.4154], ["N", 0.6667, 0.3333, 0.4154], ["N", 0.8333, 0.6667, 0.4154], ["N", 0.8333, 0.1667, 0.4154], ["Ga", 0.0, 0.5, 0.374], ["Ga", 0.1667, 0.8333, 0.374], ["Ga", 0.0, 0.0, 0.374], ["Ga", 0.1667, 0.3333, 0.374], ["Ga", 0.3333, 0.6667, 0.374], ["Ga", 0.3333, 0.1667, 0.374], ["Ga", 0.5, 0.5, 0.374], ["Ga", 0.6667, 0.8333, 0.374], ["Ga", 0.5, 0.0, 0.374], ["Ga", 0.6667, 0.3333, 0.374], ["Ga", 0.8333, 0.6667, 0.374], ["Ga", 0.8333, 0.1667, 0.374], ["N", 0.1667, 0.6667, 0.3604], ["N", 0.3333, 1.0, 0.3604], ["N", 0.1667, 0.1667, 0.3604], ["N", 0.3333, 0.5, 0.3604], ["N", 0.5, 0.8333, 0.3604], ["N", 0.5, 0.3333, 0.3604], ["N", 0.6667, 0.6667, 0.3604], ["N", 0.8333, 1.0, 0.3604], ["N", 0.6667, 0.1667, 0.3604], ["N", 0.8333, 0.5, 0.3604], ["N", 0.0, 0.8333, 0.3604], ["N", 1.0, 0.3333, 0.3604], ["H", 0.3333, 1.0, 0.3388], ["H", 0.1667, 0.1667, 0.3388], ["H", 0.3333, 0.5, 0.3388], ["H", 0.5, 0.8333, 0.3388], ["H", 0.6667, 0.6667, 0.3388], ["H", 0.6667, 0.1667, 0.3388], ["H", 0.8333, 0.5, 0.3388], ["H", 0.0, 0.8333, 0.3388], ["H", 1.0, 0.3333, 0.3388], ["Ga", 0.0044, 0.5024, 0.9987], ["Ga", 0.1751, 0.8302, 0.9942], ["Ga", 0.9994, 0.9987, 0.9994], ["Ga", 0.1672, 0.333, 0.9991], ["Ga", 0.3368, 0.6676, 0.0021], ["Ga", 0.3367, 0.1741, 0.9979], ["Ga", 0.5056, 0.5003, 0.0084], ["Ga", 0.6637, 0.8309, 0.0011], ["Ga", 0.5034, 0.0146, 0.9979], ["Ga", 0.6807, 0.3379, 0.0014], ["Ga", 0.8414, 0.67, 0.0003], ["Ga", 0.8368, 0.1657, 0.0033], ["N", 0.1706, 0.6669, 0.0138], ["N", 0.3323, 0.0043, 0.0114], ["N", 0.1686, 0.1667, 0.0124], ["N", 0.3366, 0.4981, 0.0141], ["N", 0.5014, 0.8417, 0.0121], ["N", 0.5074, 0.3332, 0.0135], ["N", 0.6718, 0.6679, 0.0148], ["N", 0.8314, 0.9945, 0.0146], ["N", 0.6688, 0.1676, 0.0148], ["N", 0.84, 0.5051, 0.0142], ["N", 0.0103, 0.8366, 0.0122], ["N", 0.0065, 0.337, 0.0144], ["Ga", 0.1659, 0.6672, 0.0546], ["Ga", 0.3318, 0.9992, 0.0535], ["Ga", 0.1668, 0.1663, 0.0543], ["Ga", 0.3313, 0.4992, 0.056], ["Ga", 0.5004, 0.8357, 0.0546], ["Ga", 0.5005, 0.3304, 0.0558], ["Ga", 0.6698, 0.6688, 0.0563], ["Ga", 0.8338, 0.9994, 0.0555], ["Ga", 0.6661, 0.1658, 0.0555], ["Ga", 0.835, 0.501, 0.0552], ["Ga", 0.0032, 0.8345, 0.0538], ["Ga", 0.0015, 0.335, 0.0551], ["N", 0.0, 0.5, 0.0685], ["N", 0.1667, 0.8333, 0.0685], ["N", 0.0, 0.0, 0.0685], ["N", 0.1667, 0.3333, 0.0685], ["N", 0.3333, 0.6667, 0.0685], ["N", 0.3333, 0.1667, 0.0685], ["N", 0.5, 0.5, 0.0685], ["N", 0.6667, 0.8333, 0.0685], ["N", 0.5, 0.0, 0.0685], ["N", 0.6667, 0.3333, 0.0685], ["N", 0.8333, 0.6667, 0.0685], ["N", 0.8333, 0.1667, 0.0685], ["Ga", 0.0, 0.5, 0.1099], ["Ga", 0.1667, 0.8333, 0.1099], ["Ga", 0.0, 0.0, 0.1099], ["Ga", 0.1667, 0.3333, 0.1099], ["Ga", 0.3333, 0.6667, 0.1099], ["Ga", 0.3333, 0.1667, 0.1099], ["Ga", 0.5, 0.5, 0.1099], ["Ga", 0.6667, 0.8333, 0.1099], ["Ga", 0.5, 0.0, 0.1099], ["Ga", 0.6667, 0.3333, 0.1099], ["Ga", 0.8333, 0.6667, 0.1099], ["Ga", 0.8333, 0.1667, 0.1099], ["N", 0.1667, 0.6667, 0.1235], ["N", 0.3333, 1.0, 0.1235], ["N", 0.1667, 0.1667, 0.1235], ["N", 0.3333, 0.5, 0.1235], ["N", 0.5, 0.8333, 0.1235], ["N", 0.5, 0.3333, 0.1235], ["N", 0.6667, 0.6667, 0.1235], ["N", 0.8333, 1.0, 0.1235], ["N", 0.6667, 0.1667, 0.1235], ["N", 0.8333, 0.5, 0.1235], ["N", 0.0, 0.8333, 0.1235], ["N", 1.0, 0.3333, 0.1235], ["Ga", 0.1667, 0.6667, 0.1649], ["Ga", 0.3333, 1.0, 0.1649], ["Ga", 0.1667, 0.1667, 0.1649], ["Ga", 0.3333, 0.5, 0.1649], ["Ga", 0.5, 0.8333, 0.1649], ["Ga", 0.5, 0.3333, 0.1649], ["Ga", 0.6667, 0.6667, 0.1649], ["Ga", 0.8333, 1.0, 0.1649], ["Ga", 0.6667, 0.1667, 0.1649], ["Ga", 0.8333, 0.5, 0.1649], ["Ga", 0.0, 0.8333, 0.1649], ["Ga", 1.0, 0.3333, 0.1649], ["N", 0.0, 0.5, 0.1785], ["N", 0.1667, 0.8333, 0.1785], ["N", 0.0, 0.0, 0.1785], ["N", 0.1667, 0.3333, 0.1785], ["N", 0.3333, 0.6667, 0.1785], ["N", 0.3333, 0.1667, 0.1785], ["N", 0.5, 0.5, 0.1785], ["N", 0.6667, 0.8333, 0.1785], ["N", 0.5, 0.0, 0.1785], ["N", 0.6667, 0.3333, 0.1785], ["N", 0.8333, 0.6667, 0.1785], ["N", 0.8333, 0.1667, 0.1785], ["Ga", 0.0, 0.5, 0.2199], ["Ga", 0.1667, 0.8333, 0.2199], ["Ga", 0.0, 0.0, 0.2199], ["Ga", 0.1667, 0.3333, 0.2199], ["Ga", 0.3333, 0.6667, 0.2199], ["Ga", 0.3333, 0.1667, 0.2199], ["Ga", 0.5, 0.5, 0.2199], ["Ga", 0.6667, 0.8333, 0.2199], ["Ga", 0.5, 0.0, 0.2199], ["Ga", 0.6667, 0.3333, 0.2199], ["Ga", 0.8333, 0.6667, 0.2199], ["Ga", 0.8333, 0.1667, 0.2199], ["N", 0.1667, 0.6667, 0.2334], ["N", 0.3333, 1.0, 0.2334], ["N", 0.1667, 0.1667, 0.2334], ["N", 0.3333, 0.5, 0.2334], ["N", 0.5, 0.8333, 0.2334], ["N", 0.5, 0.3333, 0.2334], ["N", 0.6667, 0.6667, 0.2334], ["N", 0.8333, 1.0, 0.2334], ["N", 0.6667, 0.1667, 0.2334], ["N", 0.8333, 0.5, 0.2334], ["N", 0.0, 0.8333, 0.2334], ["N", 1.0, 0.3333, 0.2334], ["H", 0.3333, 1.0, 0.255], ["H", 0.1667, 0.1667, 0.255], ["H", 0.3333, 0.5, 0.255], ["H", 0.5, 0.8333, 0.255], ["H", 0.6667, 0.6667, 0.255], ["H", 0.6667, 0.1667, 0.255], ["H", 0.8333, 0.5, 0.255], ["H", 0.0, 0.8333, 0.255], ["H", 1.0, 0.3333, 0.255], ["O", 0.9658, 0.338, 0.6828], ["Al", 0.8735, 0.8341, 0.8131], ["O", 0.2087, 0.602, 0.9107], ["O", 0.2256, 0.2021, 0.8411], ["Al", 0.9154, 0.8094, 0.8889], ["O", 0.6442, 0.7757, 0.9625], ["Al", 0.8565, 0.3279, 0.9482], ["N", 0.1985, 0.78, 0.7208], ["N", 0.4892, 0.465, 0.854], ["Al", 0.3616, 0.8491, 0.643], ["Mg", 0.2992, 0.0469, 0.7922], ["Al", 0.1174, 0.1845, 0.8044], ["O", 0.8779, 0.162, 0.7318], ["O", 0.5249, 0.8579, 0.7254], ["O", 0.9997, 0.9966, 0.633], ["N", 0.6771, 0.3511, 0.6394], ["Al", 0.5368, 0.9938, 0.7847], ["O", 0.9834, 0.4419, 0.7453], ["O", 0.374, 0.8789, 0.8768], ["Al", 0.3963, 0.9805, 0.8455], ["O", 0.9971, 0.7023, 0.8974], ["Al", 0.6309, 0.6608, 0.8561], ["O", 0.028, 0.9277, 0.7286], ["Mg", 0.9889, 0.172, 0.9418], ["O", 0.1325, 0.1644, 0.6847], ["Al", 0.8921, 0.7841, 0.7461], ["Al", 0.345, 0.765, 0.7085], ["Al", 0.8009, 0.5144, 0.7072], ["Mg", 0.9856, 0.6771, 0.9396], ["Mg", 0.4026, 0.5283, 0.7149], ["N", 0.1908, 0.7913, 0.9554], ["O", 0.9835, 0.4708, 0.6307], ["Mg", 0.5688, 0.4701, 0.8967], ["Mg", 0.3708, 0.3193, 0.7689], ["O", 0.9798, 0.2255, 0.8633], ["Al", 0.5364, 0.888, 0.8874], ["O", 0.5424, 0.3383, 0.7534], ["O", 0.4373, 0.5147, 0.9249], ["O", 0.1991, 0.8261, 0.6319], ["Mg", 0.2297, 0.7575, 0.7625], ["O", 0.4288, 0.8621, 0.6771], ["Al", 0.1802, 0.9318, 0.7131], ["Mg", 0.136, 0.3997, 0.7572], ["O", 0.0609, 0.6823, 0.7862], ["O", 0.8114, 0.8317, 0.9135], ["O", 0.249, 0.5951, 0.7683], ["O", 0.8735, 0.6153, 0.738], ["O", 0.8763, 0.6575, 0.6327], ["Al", 0.1071, 0.1731, 0.8742], ["O", 0.3391, 0.6384, 0.9632], ["O", 0.7491, 0.6324, 0.8769], ["Mg", 0.0479, 0.4005, 0.8355], ["Mg", 0.8769, 0.5532, 0.8668], ["Al", 0.6051, 0.9099, 0.6907], ["O", 0.9031, 0.2688, 0.9171], ["Mg", 0.3769, 0.9051, 0.9364], ["Mg", 0.1746, 0.7052, 0.8812], ["O", 0.3508, 0.6936, 0.6304], ["Mg", 0.2653, 0.4794, 0.8938], ["Al", 0.1436, 0.0599, 0.6562], ["Al", 0.8517, 0.4967, 0.6463], ["O", 0.7015, 0.3342, 0.962], ["Al", 0.8424, 0.2211, 0.8828], ["O", 0.3208, 0.4145, 0.7984], ["Al", 0.6082, 0.2207, 0.8812], ["O", 0.7262, 0.3305, 0.7109], ["O", 0.0568, 0.5944, 0.8457], ["O", 0.5607, 0.7667, 0.8689], ["O", 0.1308, 0.9247, 0.677], ["Al", 0.4881, 0.6891, 0.9408], ["O", 0.524, 0.9805, 0.8228], ["O", 0.6168, 0.8901, 0.7806], ["O", 0.3266, 0.112, 0.7167], ["O", 0.6625, 0.8347, 0.6315], ["Mg", 0.9542, 0.0508, 0.7127], ["O", 0.467, 0.1609, 0.8568], ["O", 0.4346, 0.6591, 0.8164], ["Mg", 0.6547, 0.1594, 0.6488], ["O", 0.4973, 0.0069, 0.6297], ["O", 0.8465, 0.182, 0.9657], ["O", 0.6434, 0.1629, 0.7703], ["O", 0.6813, 0.0943, 0.6858], ["O", 0.9584, 0.7713, 0.8363], ["O", 0.7475, 0.7936, 0.7314], ["O", 0.7181, 0.7794, 0.8292], ["Al", 0.6073, 0.7967, 0.7501], ["O", 0.3852, 0.25, 0.9589], ["Al", 0.5337, 0.2331, 0.9452], ["O", 0.7086, 0.5834, 0.6892], ["O", 0.4072, 0.3799, 0.6873], ["O", 0.9558, 0.9929, 0.9612], ["Al", 0.1017, 0.9701, 0.843], ["O", 0.2075, 0.144, 0.7798], ["O", 0.4956, 0.6156, 0.7537], ["O", 0.8022, 0.4165, 0.7882], ["N", 0.0474, 0.9875, 0.8779], ["O", 0.8418, 0.1714, 0.6332], ["O", 0.4772, 0.4964, 0.634], ["O", 0.3726, 0.9473, 0.7718], ["Al", 0.3634, 0.4957, 0.8334], ["Mg", 0.8546, 0.2503, 0.7681], ["Al", 0.3069, 0.3313, 0.9373], ["O", 0.4918, 0.0654, 0.9598], ["O", 0.1728, 0.3166, 0.96], ["Al", 0.9299, 0.5433, 0.7664], ["O", 0.8463, 0.6948, 0.9616], ["O", 0.7915, 0.9261, 0.685], ["O", 0.9369, 0.5686, 0.6807], ["O", 0.475, 0.2528, 0.8057], ["Mg", 0.4986, 0.6748, 0.647], ["N", 0.9994, 0.5007, 0.9586], ["Mg", 0.5855, 0.8409, 0.8238], ["Al", 0.8213, 0.2356, 0.7051], ["O", 0.202, 0.2777, 0.9053], ["O", 0.143, 0.3389, 0.6323], ["O", 0.548, 0.7069, 0.6867], ["Mg", 0.0774, 0.5429, 0.7069], ["Mg", 0.8296, 0.9893, 0.6456], ["Mg", 0.531, 0.1973, 0.7282], ["N", 0.5574, 0.2922, 0.9097], ["Al", 0.2796, 0.2415, 0.7085], ["Al", 0.1809, 0.617, 0.9467], ["Al", 0.4234, 0.2817, 0.8398], ["Al", 0.0851, 0.7326, 0.8218], ["Mg", 0.5712, 0.4346, 0.6617], ["O", 0.2699, 0.5842, 0.7031], ["O", 0.2631, 0.3428, 0.7358], ["O", 0.0009, 0.0122, 0.8177], ["Mg", 0.2978, 0.3462, 0.6519], ["O", 0.2248, 0.467, 0.8543], ["O", 0.7871, 0.3398, 0.8695], ["O", 0.2937, 0.1738, 0.6359], ["Mg", 0.0418, 0.7536, 0.6576], ["N", 0.2279, 0.9206, 0.8283], ["O", 0.856, 0.7714, 0.7804], ["O", 0.0288, 0.2825, 0.7951], ["Al", 0.8181, 0.8296, 0.9488], ["Al", 0.9931, 0.3294, 0.6467], ["Al", 0.7151, 0.7436, 0.6952], ["O", 0.4969, 0.8317, 0.9227], ["Al", 0.6225, 0.3083, 0.7824], ["Al", 0.3855, 0.5875, 0.7828], ["O", 0.6561, 0.0792, 0.8844]]}, "structure_after_r2scan": {"lattice_angstrom": [[9.567, 5.524, 0.0], [-9.567, 5.524, 0.0], [0.0, 0.0, 47.247]], "sites_fractional": [["Ga", 0.9981, 0.4975, 0.5916], ["Ga", 0.1688, 0.8314, 0.5936], ["Ga", 0.0016, 0.0003, 0.5937], ["Ga", 0.1633, 0.3337, 0.5932], ["Ga", 0.3323, 0.6668, 0.592], ["Ga", 0.3272, 0.1653, 0.5968], ["Ga", 0.4974, 0.4975, 0.5949], ["Ga", 0.6631, 0.8318, 0.5931], ["Ga", 0.5003, 0.0026, 0.5911], ["Ga", 0.6644, 0.3365, 0.598], ["Ga", 0.838, 0.6672, 0.595], ["Ga", 0.8327, 0.1665, 0.5925], ["N", 0.1642, 0.6639, 0.5793], ["N", 0.3307, 0.0029, 0.5803], ["N", 0.1655, 0.168, 0.5804], ["N", 0.3324, 0.499, 0.5802], ["N", 0.4995, 0.8345, 0.5785], ["N", 0.4963, 0.3298, 0.5822], ["N", 0.6676, 0.6637, 0.5814], ["N", 0.8335, 0.9993, 0.5804], ["N", 0.6685, 0.1724, 0.5808], ["N", 0.8302, 0.4979, 0.5803], ["N", 0.0024, 0.8341, 0.5807], ["N", 0.9982, 0.3314, 0.5791], ["Ga", 0.1664, 0.6666, 0.5384], ["Ga", 0.3324, 0.0011, 0.5391], ["Ga", 0.1671, 0.1669, 0.5392], ["Ga", 0.3335, 0.4997, 0.539], ["Ga", 0.5003, 0.8336, 0.5381], ["Ga", 0.4996, 0.3323, 0.5402], ["Ga", 0.6669, 0.6657, 0.5396], ["Ga", 0.8335, 0.9999, 0.539], ["Ga", 0.6674, 0.1688, 0.5392], ["Ga", 0.8318, 0.4992, 0.5393], ["Ga", 0.0001, 0.8331, 0.5393], ["Ga", 0.0001, 0.3331, 0.5383], ["N", 0.0, 0.5, 0.5253], ["N", 0.1667, 0.8333, 0.5253], ["N", 0.0, 0.0, 0.5253], ["N", 0.1667, 0.3333, 0.5253], ["N", 0.3333, 0.6667, 0.5253], ["N", 0.3333, 0.1667, 0.5253], ["N", 0.5, 0.5, 0.5253], ["N", 0.6667, 0.8333, 0.5253], ["N", 0.5, 0.0, 0.5253], ["N", 0.6667, 0.3333, 0.5253], ["N", 0.8333, 0.6667, 0.5253], ["N", 0.8333, 0.1667, 0.5253], ["Ga", 0.0, 0.5, 0.4839], ["Ga", 0.1667, 0.8333, 0.4839], ["Ga", 0.0, 0.0, 0.4839], ["Ga", 0.1667, 0.3333, 0.4839], ["Ga", 0.3333, 0.6667, 0.4839], ["Ga", 0.3333, 0.1667, 0.4839], ["Ga", 0.5, 0.5, 0.4839], ["Ga", 0.6667, 0.8333, 0.4839], ["Ga", 0.5, 0.0, 0.4839], ["Ga", 0.6667, 0.3333, 0.4839], ["Ga", 0.8333, 0.6667, 0.4839], ["Ga", 0.8333, 0.1667, 0.4839], ["N", 0.1667, 0.6667, 0.4704], ["N", 0.3333, 1.0, 0.4704], ["N", 0.1667, 0.1667, 0.4704], ["N", 0.3333, 0.5, 0.4704], ["N", 0.5, 0.8333, 0.4704], ["N", 0.5, 0.3333, 0.4704], ["N", 0.6667, 0.6667, 0.4704], ["N", 0.8333, 1.0, 0.4704], ["N", 0.6667, 0.1667, 0.4704], ["N", 0.8333, 0.5, 0.4704], ["N", 0.0, 0.8333, 0.4704], ["N", 1.0, 0.3333, 0.4704], ["Ga", 0.1667, 0.6667, 0.4289], ["Ga", 0.3333, 1.0, 0.4289], ["Ga", 0.1667, 0.1667, 0.4289], ["Ga", 0.3333, 0.5, 0.4289], ["Ga", 0.5, 0.8333, 0.4289], ["Ga", 0.5, 0.3333, 0.4289], ["Ga", 0.6667, 0.6667, 0.4289], ["Ga", 0.8333, 1.0, 0.4289], ["Ga", 0.6667, 0.1667, 0.4289], ["Ga", 0.8333, 0.5, 0.4289], ["Ga", 0.0, 0.8333, 0.4289], ["Ga", 1.0, 0.3333, 0.4289], ["N", 0.0, 0.5, 0.4154], ["N", 0.1667, 0.8333, 0.4154], ["N", 0.0, 0.0, 0.4154], ["N", 0.1667, 0.3333, 0.4154], ["N", 0.3333, 0.6667, 0.4154], ["N", 0.3333, 0.1667, 0.4154], ["N", 0.5, 0.5, 0.4154], ["N", 0.6667, 0.8333, 0.4154], ["N", 0.5, 0.0, 0.4154], ["N", 0.6667, 0.3333, 0.4154], ["N", 0.8333, 0.6667, 0.4154], ["N", 0.8333, 0.1667, 0.4154], ["Ga", 0.0, 0.5, 0.374], ["Ga", 0.1667, 0.8333, 0.374], ["Ga", 0.0, 0.0, 0.374], ["Ga", 0.1667, 0.3333, 0.374], ["Ga", 0.3333, 0.6667, 0.374], ["Ga", 0.3333, 0.1667, 0.374], ["Ga", 0.5, 0.5, 0.374], ["Ga", 0.6667, 0.8333, 0.374], ["Ga", 0.5, 0.0, 0.374], ["Ga", 0.6667, 0.3333, 0.374], ["Ga", 0.8333, 0.6667, 0.374], ["Ga", 0.8333, 0.1667, 0.374], ["N", 0.1667, 0.6667, 0.3604], ["N", 0.3333, 1.0, 0.3604], ["N", 0.1667, 0.1667, 0.3604], ["N", 0.3333, 0.5, 0.3604], ["N", 0.5, 0.8333, 0.3604], ["N", 0.5, 0.3333, 0.3604], ["N", 0.6667, 0.6667, 0.3604], ["N", 0.8333, 1.0, 0.3604], ["N", 0.6667, 0.1667, 0.3604], ["N", 0.8333, 0.5, 0.3604], ["N", 0.0, 0.8333, 0.3604], ["N", 1.0, 0.3333, 0.3604], ["H", 0.3333, 1.0, 0.3388], ["H", 0.1667, 0.1667, 0.3388], ["H", 0.3333, 0.5, 0.3388], ["H", 0.5, 0.8333, 0.3388], ["H", 0.6667, 0.6667, 0.3388], ["H", 0.6667, 0.1667, 0.3388], ["H", 0.8333, 0.5, 0.3388], ["H", 0.0, 0.8333, 0.3388], ["H", 1.0, 0.3333, 0.3388], ["Ga", 0.0012, 0.501, 0.9987], ["Ga", 0.1725, 0.829, 0.9938], ["Ga", 0.9964, 0.9974, 0.9989], ["Ga", 0.1641, 0.3318, 0.9991], ["Ga", 0.3336, 0.6663, 0.0017], ["Ga", 0.3336, 0.1731, 0.9979], ["Ga", 0.5035, 0.5, 0.0077], ["Ga", 0.6601, 0.83, 0.0011], ["Ga", 0.5001, 0.0136, 0.9973], ["Ga", 0.6773, 0.3369, 0.0011], ["Ga", 0.8384, 0.6693, 0.0004], ["Ga", 0.8338, 0.1647, 0.003], ["N", 0.1681, 0.6659, 0.0137], ["N", 0.3301, 0.0037, 0.0114], ["N", 0.1655, 0.1654, 0.0124], ["N", 0.3343, 0.4973, 0.0141], ["N", 0.4982, 0.8408, 0.0121], ["N", 0.5049, 0.3327, 0.0135], ["N", 0.6695, 0.6677, 0.0149], ["N", 0.8288, 0.9938, 0.0144], ["N", 0.6659, 0.1667, 0.0146], ["N", 0.8369, 0.504, 0.0142], ["N", 0.0078, 0.8361, 0.0122], ["N", 0.0036, 0.3357, 0.0144], ["Ga", 0.1655, 0.6671, 0.0544], ["Ga", 0.3315, 0.9991, 0.0533], ["Ga", 0.1663, 0.166, 0.0542], ["Ga", 0.3311, 0.4991, 0.0558], ["Ga", 0.4999, 0.8358, 0.0544], ["Ga", 0.5004, 0.3307, 0.0556], ["Ga", 0.6694, 0.6685, 0.0562], ["Ga", 0.8335, 0.9993, 0.0552], ["Ga", 0.6657, 0.1656, 0.0553], ["Ga", 0.8346, 0.5009, 0.0551], ["Ga", 0.0031, 0.8346, 0.0536], ["Ga", 0.0012, 0.3349, 0.055], ["N", 0.0, 0.5, 0.0685], ["N", 0.1667, 0.8333, 0.0685], ["N", 0.0, 0.0, 0.0685], ["N", 0.1667, 0.3333, 0.0685], ["N", 0.3333, 0.6667, 0.0685], ["N", 0.3333, 0.1667, 0.0685], ["N", 0.5, 0.5, 0.0685], ["N", 0.6667, 0.8333, 0.0685], ["N", 0.5, 0.0, 0.0685], ["N", 0.6667, 0.3333, 0.0685], ["N", 0.8333, 0.6667, 0.0685], ["N", 0.8333, 0.1667, 0.0685], ["Ga", 0.0, 0.5, 0.1099], ["Ga", 0.1667, 0.8333, 0.1099], ["Ga", 0.0, 0.0, 0.1099], ["Ga", 0.1667, 0.3333, 0.1099], ["Ga", 0.3333, 0.6667, 0.1099], ["Ga", 0.3333, 0.1667, 0.1099], ["Ga", 0.5, 0.5, 0.1099], ["Ga", 0.6667, 0.8333, 0.1099], ["Ga", 0.5, 0.0, 0.1099], ["Ga", 0.6667, 0.3333, 0.1099], ["Ga", 0.8333, 0.6667, 0.1099], ["Ga", 0.8333, 0.1667, 0.1099], ["N", 0.1667, 0.6667, 0.1235], ["N", 0.3333, 1.0, 0.1235], ["N", 0.1667, 0.1667, 0.1235], ["N", 0.3333, 0.5, 0.1235], ["N", 0.5, 0.8333, 0.1235], ["N", 0.5, 0.3333, 0.1235], ["N", 0.6667, 0.6667, 0.1235], ["N", 0.8333, 1.0, 0.1235], ["N", 0.6667, 0.1667, 0.1235], ["N", 0.8333, 0.5, 0.1235], ["N", 0.0, 0.8333, 0.1235], ["N", 1.0, 0.3333, 0.1235], ["Ga", 0.1667, 0.6667, 0.1649], ["Ga", 0.3333, 1.0, 0.1649], ["Ga", 0.1667, 0.1667, 0.1649], ["Ga", 0.3333, 0.5, 0.1649], ["Ga", 0.5, 0.8333, 0.1649], ["Ga", 0.5, 0.3333, 0.1649], ["Ga", 0.6667, 0.6667, 0.1649], ["Ga", 0.8333, 1.0, 0.1649], ["Ga", 0.6667, 0.1667, 0.1649], ["Ga", 0.8333, 0.5, 0.1649], ["Ga", 0.0, 0.8333, 0.1649], ["Ga", 1.0, 0.3333, 0.1649], ["N", 0.0, 0.5, 0.1785], ["N", 0.1667, 0.8333, 0.1785], ["N", 0.0, 0.0, 0.1785], ["N", 0.1667, 0.3333, 0.1785], ["N", 0.3333, 0.6667, 0.1785], ["N", 0.3333, 0.1667, 0.1785], ["N", 0.5, 0.5, 0.1785], ["N", 0.6667, 0.8333, 0.1785], ["N", 0.5, 0.0, 0.1785], ["N", 0.6667, 0.3333, 0.1785], ["N", 0.8333, 0.6667, 0.1785], ["N", 0.8333, 0.1667, 0.1785], ["Ga", 0.0, 0.5, 0.2199], ["Ga", 0.1667, 0.8333, 0.2199], ["Ga", 0.0, 0.0, 0.2199], ["Ga", 0.1667, 0.3333, 0.2199], ["Ga", 0.3333, 0.6667, 0.2199], ["Ga", 0.3333, 0.1667, 0.2199], ["Ga", 0.5, 0.5, 0.2199], ["Ga", 0.6667, 0.8333, 0.2199], ["Ga", 0.5, 0.0, 0.2199], ["Ga", 0.6667, 0.3333, 0.2199], ["Ga", 0.8333, 0.6667, 0.2199], ["Ga", 0.8333, 0.1667, 0.2199], ["N", 0.1667, 0.6667, 0.2334], ["N", 0.3333, 1.0, 0.2334], ["N", 0.1667, 0.1667, 0.2334], ["N", 0.3333, 0.5, 0.2334], ["N", 0.5, 0.8333, 0.2334], ["N", 0.5, 0.3333, 0.2334], ["N", 0.6667, 0.6667, 0.2334], ["N", 0.8333, 1.0, 0.2334], ["N", 0.6667, 0.1667, 0.2334], ["N", 0.8333, 0.5, 0.2334], ["N", 0.0, 0.8333, 0.2334], ["N", 1.0, 0.3333, 0.2334], ["H", 0.3333, 1.0, 0.255], ["H", 0.1667, 0.1667, 0.255], ["H", 0.3333, 0.5, 0.255], ["H", 0.5, 0.8333, 0.255], ["H", 0.6667, 0.6667, 0.255], ["H", 0.6667, 0.1667, 0.255], ["H", 0.8333, 0.5, 0.255], ["H", 0.0, 0.8333, 0.255], ["H", 1.0, 0.3333, 0.255], ["O", 0.9612, 0.3304, 0.6831], ["Al", 0.8586, 0.8189, 0.8131], ["O", 0.1999, 0.5979, 0.9107], ["O", 0.2092, 0.196, 0.8415], ["Al", 0.8987, 0.7996, 0.8898], ["O", 0.6352, 0.7704, 0.9629], ["Al", 0.8506, 0.3258, 0.948], ["N", 0.1909, 0.771, 0.7201], ["N", 0.4737, 0.4586, 0.8539], ["Al", 0.3613, 0.8476, 0.6433], ["Mg", 0.279, 0.0316, 0.7928], ["Al", 0.0982, 0.1683, 0.8062], ["O", 0.869, 0.152, 0.7321], ["O", 0.519, 0.852, 0.7256], ["O", 0.9976, 0.9969, 0.6331], ["N", 0.6746, 0.3487, 0.6392], ["Al", 0.5228, 0.9858, 0.7851], ["O", 0.9728, 0.4294, 0.746], ["O", 0.364, 0.8748, 0.8779], ["Al", 0.3829, 0.9739, 0.846], ["O", 0.9822, 0.6937, 0.8978], ["Al", 0.6161, 0.6511, 0.8554], ["O", 0.0218, 0.9185, 0.7279], ["Mg", 0.9839, 0.1708, 0.941], ["O", 0.1323, 0.163, 0.6846], ["Al", 0.8877, 0.7757, 0.7458], ["Al", 0.3392, 0.7579, 0.7083], ["Al", 0.7956, 0.5058, 0.7074], ["Mg", 0.9793, 0.6742, 0.9398], ["Mg", 0.3961, 0.5218, 0.7162], ["N", 0.186, 0.7893, 0.9551], ["O", 0.9805, 0.4665, 0.6309], ["Mg", 0.5553, 0.4635, 0.8961], ["Mg", 0.3581, 0.3078, 0.7702], ["O", 0.9643, 0.2136, 0.8638], ["Al", 0.5282, 0.8838, 0.8872], ["O", 0.5304, 0.3307, 0.7536], ["O", 0.4267, 0.5085, 0.925], ["O", 0.1984, 0.8236, 0.632], ["Mg", 0.2187, 0.7467, 0.7621], ["O", 0.4259, 0.8576, 0.6774], ["Al", 0.176, 0.9253, 0.7129], ["Mg", 0.1264, 0.387, 0.7589], ["O", 0.0527, 0.6661, 0.7869], ["O", 0.7931, 0.822, 0.9139], ["O", 0.2418, 0.5861, 0.7664], ["O", 0.8656, 0.605, 0.7384], ["O", 0.8782, 0.6551, 0.6328], ["Al", 0.0922, 0.1618, 0.8744], ["O", 0.3324, 0.6341, 0.9631], ["O", 0.735, 0.6265, 0.8769], ["Mg", 0.0321, 0.3889, 0.8359], ["Mg", 0.8644, 0.5486, 0.8664], ["Al", 0.6007, 0.9031, 0.6912], ["O", 0.8938, 0.2672, 0.9167], ["Mg", 0.3692, 0.9041, 0.9346], ["Mg", 0.1621, 0.6983, 0.8811], ["O", 0.3519, 0.6933, 0.6303], ["Mg", 0.2482, 0.469, 0.8939], ["Al", 0.1413, 0.0569, 0.6563], ["Al", 0.8492, 0.4932, 0.6466], ["O", 0.6952, 0.3309, 0.9618], ["Al", 0.8292, 0.2155, 0.8828], ["O", 0.3117, 0.4113, 0.7983], ["Al", 0.595, 0.2153, 0.8809], ["O", 0.7192, 0.3211, 0.7107], ["O", 0.0441, 0.5846, 0.8464], ["O", 0.5589, 0.7696, 0.8676], ["O", 0.1285, 0.9218, 0.6768], ["Al", 0.4806, 0.6844, 0.9405], ["O", 0.5111, 0.9743, 0.8233], ["O", 0.6083, 0.887, 0.7809], ["O", 0.3218, 0.1054, 0.717], ["O", 0.6618, 0.8327, 0.6315], ["Mg", 0.952, 0.0465, 0.7132], ["O", 0.4513, 0.1543, 0.8571], ["O", 0.4132, 0.6544, 0.8168], ["Mg", 0.6527, 0.1574, 0.6493], ["O", 0.4969, 0.0052, 0.6297], ["O", 0.8431, 0.1811, 0.9654], ["O", 0.6269, 0.1537, 0.7698], ["O", 0.6807, 0.0865, 0.6853], ["O", 0.9426, 0.7562, 0.8369], ["O", 0.7416, 0.7864, 0.7324], ["O", 0.6947, 0.7526, 0.8259], ["Al", 0.6017, 0.7929, 0.7506], ["O", 0.3795, 0.2483, 0.9593], ["Al", 0.5273, 0.2307, 0.9449], ["O", 0.7067, 0.5793, 0.6895], ["O", 0.4051, 0.3761, 0.6881], ["O", 0.9487, 0.9894, 0.9609], ["Al", 0.081, 0.9507, 0.8442], ["O", 0.1913, 0.134, 0.7813], ["O", 0.4918, 0.6127, 0.7546], ["O", 0.7888, 0.4057, 0.7886], ["N", 0.0321, 0.9767, 0.8789], ["O", 0.8403, 0.169, 0.633], ["O", 0.4746, 0.493, 0.6343], ["O", 0.3573, 0.9361, 0.7727], ["Al", 0.3468, 0.4897, 0.8333], ["Mg", 0.8407, 0.2382, 0.7682], ["Al", 0.2986, 0.326, 0.9373], ["O", 0.4852, 0.0619, 0.9592], ["O", 0.1664, 0.313, 0.9603], ["Al", 0.919, 0.531, 0.7669], ["O", 0.8409, 0.6933, 0.9619], ["O", 0.7927, 0.9206, 0.6857], ["O", 0.9319, 0.5605, 0.681], ["O", 0.4606, 0.2462, 0.806], ["Mg", 0.498, 0.6727, 0.6474], ["N", 0.9939, 0.4984, 0.9587], ["Mg", 0.573, 0.8327, 0.8238], ["Al", 0.8162, 0.2277, 0.7053], ["O", 0.187, 0.2679, 0.9061], ["O", 0.1415, 0.3375, 0.6325], ["O", 0.5484, 0.7062, 0.6868], ["Mg", 0.0741, 0.5338, 0.7074], ["Mg", 0.8271, 0.9868, 0.6466], ["Mg", 0.5253, 0.1895, 0.7294], ["N", 0.5467, 0.288, 0.9096], ["Al", 0.2775, 0.2369, 0.709], ["Al", 0.1753, 0.6151, 0.9466], ["Al", 0.4062, 0.2743, 0.8399], ["Al", 0.0725, 0.7208, 0.822], ["Mg", 0.5682, 0.4306, 0.6622], ["O", 0.2672, 0.5782, 0.702], ["O", 0.2553, 0.3339, 0.7364], ["O", 0.9811, 0.9969, 0.8195], ["Mg", 0.2938, 0.3425, 0.6529], ["O", 0.2087, 0.4577, 0.8547], ["O", 0.7739, 0.3338, 0.8691], ["O", 0.2909, 0.1714, 0.6357], ["Mg", 0.0421, 0.7478, 0.6586], ["N", 0.2119, 0.9089, 0.8295], ["O", 0.8675, 0.7699, 0.7805], ["O", 0.0145, 0.2702, 0.7965], ["Al", 0.809, 0.8256, 0.949], ["Al", 0.991, 0.326, 0.6471], ["Al", 0.7133, 0.7392, 0.696], ["O", 0.4894, 0.8263, 0.9224], ["Al", 0.6086, 0.3005, 0.7828], ["Al", 0.3768, 0.5831, 0.7828], ["O", 0.644, 0.075, 0.8847]]}, "definitions": "The barrier for holes is the channel's valence edge less the insulator's, and that for electrons is the insulator's conduction edge less the channel's. By our own rule, the glass's valence edge passes over one filled level for every 20 anions, which in oxides usually puts it 0.2 to 0.7 eV under the highest, and with nitrogen can put it further. Its conduction edge passes over up to as many empty levels that are spread over fewer than ten atoms.", "run_times": ["r²SCAN and HSE06 on the channel's crystal (4 atoms): 11 s on 16 vCPUs (Intel Xeon).", "melt, quench and vibrations of the glass with PET-MAD, 6 runs (130 atoms): 2,244 to 2,586 s each on 4 vCPUs (AMD EPYC).", "r²SCAN relaxation of the glass in the DFT code, 6 runs (130 atoms): 217 to 1,119 s each on 16 vCPUs (Intel Xeon).", "levels of the glass in the DFT code, once with HSE06 and twice with dielectric-dependent PBE0, 6 runs (130 atoms): 269 to 366 s each on 16 vCPUs (Intel Xeon).", "melt and quench of the insulator on the channel with PET-MAD, 10 runs (311 atoms): 1,454 to 2,115 s each on 16 vCPUs (AMD EPYC).", "r²SCAN relaxation of the stack in the DFT code, 10 runs (401 atoms): 315 to 1,125 s each on 16 vCPUs (Intel Xeon)."]}